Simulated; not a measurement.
{"formula": "PbCdGe2Cl8", "space_group": "P-1", "property": "spin–orbit splittings at the band edges", "method": {"name": "r²SCAN with spin–orbit coupling", "program": "dft", "known_error": "In our tests on 11 semiconductors with no atom heavier than tellurium, r²SCAN's split-off energies were typically 5% under the measured ones (in Carrier and Wei, arXiv:cond-mat/0403409), while its gaps are usually too narrow, and its spin splittings have had only one test against measurement (Sakano et al., arXiv:1205.3005)."}, "notes": ["The bands, and so the gap, were made self-consistent with spin–orbit coupling, with no atom moved.", "The crystal has an inversion, which with time reversal keeps every level twofold, so no band's spins are split.", "Coordinates of k are in the reciprocal axes of the conventional cell.", "The remaining notes are on the crystal's structure and ground state.", "Without spin–orbit coupling, the gap in r²SCAN+rVV10 of a halide of Tl or Pb is typically about 10% too narrow.", "With spin–orbit coupling a gap in r²SCAN+rVV10 is usually too narrow, so it needn't be nearer the real one than the gap without."], "structure": {"cell": {"a": 5.946, "b": 6.667, "c": 8.336, "alpha": 89.13, "beta": 90.58, "gamma": 88.18}, "sites": [["Pb", "1a", 0, 0, 0], ["Cd", "1b", 0, 0, 0.5], ["Ge", "2i", 0.4841, 0.4537, 0.2616], ["Cl", "2i", 0.2122, 0.8163, 0.278], ["Cl", "2i", 0.2425, 0.3313, 0.4598], ["Cl", "2i", 0.287, 0.8794, 0.7356], ["Cl", "2i", 0.2615, 0.3544, 0.0403]], "relaxed_in": "r²SCAN+rVV10", "starting_structure": "a calculated one from the Alexandria database"}, "values": {"r²SCAN_gap_without_the_coupling_eV": 3.29, "r²SCAN_gap_with_the_coupling_eV": 3.11, "valence_top_at": "near k = (0.17, −0.1, 0.48)", "conduction_bottom_at": "zone-boundary point k = (0, 0.5, 0)", "valence_spin_splitting_meV": 0, "valence_spin_splitting_coefficient_α_eV_Å": 0, "conduction_spin_splitting_meV": 0, "conduction_spin_splitting_coefficient_α_eV_Å": 0}, "ground_state": {"method": "r²SCAN+rVV10", "program": "dft", "energy_above_hull_meV_per_atom": 57, "magnetic_order": "none"}, "notes_on_the_results": {"notes": ["Without the coupling, neither edge is a threefold level that lies clear of the other bands, so no split-off energy is given."]}, "run_times": {"this_property": ["r²SCAN single point (12 atoms, 32 k-points): 16 s on 4 vCPUs (Intel Xeon).", "r²SCAN single point (12 atoms, 120 k-points): 11 s on 16 vCPUs (Intel Xeon).", "r²SCAN single point with band energies, 3 runs (12 atoms, 32 k-points): from 6 s (bands at 39 k-points) to 14 s (bands at 106 k-points) on 16 vCPUs (Intel Xeon), summing to 32 s.", "r²SCAN+SOC single point with band energies (12 atoms, 32 k-points, with a search for the band edges over many further k-points): 20 s on 16 vCPUs (Intel Xeon).", "Together these used 18 vCPU-minutes."]}}